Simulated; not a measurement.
{"film": "amorphous In–Zn oxide (In:Zn = 1:1)", "defect": "one added H", "method": "Plane-wave PAW DFT in VASP 6.6.1, with the potentials In_d, Ga_d_GW, Zn, O and H, at 450 eV, in a periodic amorphous cell of about 72 metal atoms, made self-consistent at the one k-point (¼, ¼, ¼). Each run begins with a rough one in PBEsol, which in a charged cell gives a BRMIX warning, as it starts from neutral atoms. Every run is a single point at a structure that r²SCAN relaxed in our DFT code, in a cell that a learned potential had quenched. A defect's structure is a minimum from a search about one site. It needn't be the lowest there, nor its charge the stable one. The cell has one defect for about 100 O, and a uniform background cancels any charge. Its O are matched to the perfect film's by the least movement, which also names any vacant site, and a distance from the defect is from the nearest of that site and its H. r²SCAN and LAK are meta-GGAs, and HSE06 is a screened hybrid. A shift is a core electron's binding energy, as XPS sees it, less its element's mean in the perfect cell. An initial-state shift has no hole, and is that of the depth of r²SCAN's 1s level, for the metals too. A shift with the hole comes from the cost in total energy of taking an electron from one atom's O 1s, In 3d, Ga 2p or Zn 2p shell and out of the cell, while the valence electrons relax, without spin, and the atoms and the other core electrons are held. That cost less the 1s level's depth is set against its mean over eight O, or two atoms of that metal, drawn at random from the perfect cell, and the difference is added to the initial-state shift. A defect's cell is aligned with the perfect one on the levels of the half of the atoms that lie furthest from the defect. The atoms described are any hydroxyl's O, the nearest metal to any H on metal and, where electrons are trapped, the nearby metal or pair of metals whose spheres gain most s electrons in r²SCAN. Beside an H, those must also match the metals that hold the electrons in our DFT code. If that leaves no O or no metal, the most changed one is added, which is that within 4 Å whose 1s level the defect moves most, up or down. In, Ga and Zn count as bonded to O within 2.65, 2.35 and 2.5 Å, and to H within 2.45, 2.2 and 2.25, and H to O within 1.3.", "film's_making": "The film is modelled by 7 cubic, periodic and stoichiometric cells of 162 atoms, with no surface and no hydrogen of their own. A learned potential cooled each from a melt, at 10 K/ps from 1,900 to 700 K, at no pressure. 5 more of this film's cells were dropped for beginning to crystallise. r²SCAN relaxed the cells to zero pressure, though a cube keeps a shear stress of about 1 GPa, and aged them: it put a vacancy (neutral, and +2) or a proton at each O, or a hydride beside each metal atom, relaxed, undid that and relaxed again, and kept any form that was over 0.04 eV lower with no O–O or metal–metal bond. A wider search can still find lower ones. A sputtered or ALD film isn't made so, and its structure may differ.", "known_errors": "An initial-state shift can have the wrong sign beside a defect: in our first 450 or so defects, r²SCAN's hole added 0.4 to 1.0 eV at a hydroxyl, and took 0.3 to 1.0 eV from a metal with trapped electrons, 0.2 ± 0.1 from a hydride's metal and 0.1 ± 0.2 from an O beside a vacancy. Beside a charged defect that was alone, with no free carriers, the shifts would be roughly 0.2 eV higher for each positive charge and lower for each negative one, which can be 100% of them, and that isn't added. The few drawn atoms leave the zero of the shifts with a hole unsure by about 0.04 eV, or 8% of a shift of 0.5 eV. In five defects' cells, a cutoff of 600 eV or four k-points moved r²SCAN's shifts by at most 0.01 eV, or 2% of their mean size. Between gases, such shifts were within about 5% of those of PySCF with all electrons, though each metal had only two or three gases. No larger cell was tried, and no second code has repeated a film.", "lab_check": "Against hydroxyls' measured O 1s shifts in eight crystalline hydroxides and oxyhydroxides, r²SCAN's were 14% (0.16 eV) off on average, mostly too small, which passes our bar of 25%. LAK's and HSE06's were 12% off. In amorphous InGaZnO₄, ZnGa₂O₄ and ZnAl₂O₄, seven separations of O 1s from a metal's line, less the same in that metal's own oxide, were 92% (0.23 eV) off in r²SCAN, which misses that bar, though the sources themselves scatter by 0.1 to 0.3 eV. The shifts of metal–metal bonds in GaSe and InSe had the right sign and were 33% too small, but are too few for a test. No shift at a vacancy or a hydride was checked.", "series": "XPS shifts: added H atoms in amorphous In–Zn oxide (In:Zn = 1:1)", "cell": {"name": "cell 5, site 105", "atoms_with_no_defect": "In36 Zn36 O90", "side_Å": 12.79, "film's_density_g/cm³": 6.32}, "charge": "+1", "hydrogen_is": "a hydroxyl", "atoms_within_4_Å_of_the_defect_or_described_below,_by_their_numbers_in_this_cell,_xyz_in_Å": "H 162: 0.00 0.00 0.00; O 105: -0.65 0.68 0.34; O 129: 1.11 -1.23 -0.32; Zn 69: -2.29 0.53 -0.76; Zn 48: 2.52 -0.03 0.12; In 20: -1.14 -0.06 2.30; Zn 54: -0.03 2.73 0.87; Zn 45: 1.18 -2.31 1.26; O 158: 0.15 -1.59 2.65; O 108: -2.65 -1.26 -1.29; O 92: 0.11 1.91 2.68; O 116: 2.82 1.39 1.38; In 9: 1.49 -2.11 -2.28; O 147: -2.43 2.22 -1.56; O 142: 3.15 1.21 -1.40; O 79: -2.70 -1.69 2.10; Zn 62: -1.81 -2.92 -1.78; O 119: 1.33 3.65 -0.31; Zn 61: -1.05 2.54 -2.86", "atoms": [{"line": "O 1s of atom 105", "is": "a hydroxyl's O", "neighbours_(and_how_many_O_each_metal_has)": "Zn at 1.98 Å (4 O), In at 2.15 Å (5 O), Zn at 2.20 Å (4 O); H at 1.004 Å", "from_the_defect_Å": 1.0, "in_the_perfect_film": "Zn at 1.87 Å (4 O), Zn at 1.95 Å (4 O), In at 2.03 Å (5 O)", "moved_from_there_Å": 0.34, "initial-state_shift_in_r²SCAN_eV": 1.24, "of_which_the_change_from_the_perfect_film_eV": 1.55, "shift_with_the_hole_eV": {"r²SCAN": 1.91, "LAK": 2.0, "HSE06": 1.98}}, {"line": "Zn 2p of atom 45", "is": "the most changed metal within 4 Å", "neighbours": "O at 1.88, 1.90 and 1.91 Å; nearest metal Zn at 2.70 Å", "from_the_defect_Å": 2.88, "in_the_perfect_film": "O at 1.87, 1.89 and 1.93 Å; nearest metal Zn at 2.59 Å", "moved_from_there_Å": 0.16, "initial-state_shift_in_r²SCAN_eV": 1.0, "of_which_the_change_from_the_perfect_film_eV": 0.41, "shift_with_the_hole_eV": {"r²SCAN": 0.77, "LAK": 0.76, "HSE06": 0.85}}], "other_atoms_within_4_Å": {"columns": "the atom (and its neighbours), its distance from the defect in Å, its initial-state shift in r²SCAN, and the change in that from the perfect film, in eV", "rows": ["O 129 (InZn2) 1.69 0.59 0.63", "Zn 69 (4 O) 2.47 0.03 0.33", "Zn 48 (4 O) 2.53 0.24 0.21", "In 20 (5 O) 2.56 0.23 0.34", "Zn 54 (4 O) 2.86 0.24 0.19", "O 158 (InZn3) 3.10 -0.01 -0.02", "O 108 (In2Zn2) 3.21 0.07 0.01", "O 92 (In3Zn) 3.29 -0.04 0.32", "O 116 (InZn3) 3.43 -0.38 0.03", "In 9 (6 O) 3.44 0.04 0.15", "O 147 (Zn4) 3.64 -0.04 -0.03", "O 142 (In2Zn2) 3.65 -0.02 0.07", "O 79 (In2Zn2) 3.82 0.28 0.18", "Zn 62 (4 O) 3.87 0.19 0.01", "O 119 (In2Zn2) 3.90 0.39 0.00", "Zn 61 (4 O) 3.96 0.07 -0.05"]}, "initial-state_shifts_in_r²SCAN_of_the_cell's_89_O_other_than_a_hydroxyl's": {"mean_change_from_the_perfect_film_of_the_9_within_4_Å_eV": 0.13, "greatest_eV": {"here": 0.59, "at_the_same_sites_in_the_perfect_film": 0.54}, "number_over_+0.8_eV": {"here": 0, "at_the_same_sites_in_the_perfect_film": 0}}, "rough_addition_to_the_shifts_beside_the_defect_if_it_were_alone,_with_no_background_or_free_carriers,_as_a_point_charge_in_the_film's_calculated_static_permittivity_eV": 0.18, "mean_seconds_for_one_hole_on_16_vCPUs,_with_the_last_two_starting_from_r²SCAN's_orbitals": {"the start in PBEsol": 205, "r²SCAN": 446, "LAK": 460, "HSE06": 2269}, "run_times": ["r²SCAN ground state, with core levels and field gradients, in VASP, 2 runs (162 to 163 atoms): 623 to 1,143 s each on 16 vCPUs (AMD EPYC).", "single points with a core hole in r²SCAN, then LAK, then HSE06, in VASP, 2 runs (163 atoms): 2,287 to 4,478 s each on 16 vCPUs (AMD EPYC).", "LAK ground state, with core levels and field gradients, in VASP (163 atoms): 686 s on 16 vCPUs (Intel Xeon).", "HSE06 ground state, with core levels and field gradients, in VASP (163 atoms): 3,369 s on 16 vCPUs (AMD EPYC)."]}